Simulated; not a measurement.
{"formula": "SeO2", "space_group": "Pmc2_1", "property": "Seebeck coefficient against doping and temperature", "of": {"carriers": "holes"}, "method": {"name": "Boltzmann equation at a constant relaxation time, on HSE06's bands with spin–orbit coupling, as our own script fitted them to its levels and r²SCAN's", "program": "The DFT code and BoltzTraP2 26.3.1"}, "notes": ["BoltzTraP2 interpolated the bands from 256 k-points that symmetry leaves distinct, and misses further points near the edges by about 1 meV.", "Each mass is that of one parabolic band with as many holes and the same conductivity or Seebeck coefficient.", "The values without an axis are for grains of all orientations side by side.", "While one sign of carrier conducts, the coefficient depends on how the relaxation time changes with energy, and not on its length. The second set of values has scattering in proportion to the density of states, which in doped crystals missed measurements by more, nearly always falling short, and sometimes had the wrong sign.", "Doping only moves the Fermi level in the static crystal's bands, which is crude at 10²¹ per cm³. Phonon drag and polarons are left out, and whether the crystal can be so doped or so heated isn't calculated.", "The remaining notes are on the crystal's structure and ground state.", "The gap in r²SCAN+rVV10 is typically 20 to 30% too narrow, by our tests."], "caution": "Some of these results are doubtful; see the notes after them.", "values": {"net_doping_per_cm3": [1e+18, 1e+19, 1e+20, 1e+21], "seebeck_coefficient_microvolt_per_K": {"300 K": [619, 422, 230, 86], "600 K": [724, 526, 330, 157], "900 K": [789, 590, 394, 208]}, "seebeck_coefficient_with_scattering_by_density_of_states_microvolt_per_K": {"300 K": [560, 363, 174, 38], "600 K": [651, 453, 258, 84], "900 K": [710, 511, 314, 130]}, "seebeck_coefficient_by_axis_microvolt_per_K": {"a": {"300 K": [601, 403, 211, 65], "600 K": [692, 494, 299, 126], "900 K": [769, 571, 375, 199]}, "b": {"300 K": [636, 438, 246, 94], "600 K": [743, 545, 349, 174], "900 K": [811, 612, 415, 229]}, "c": {"300 K": [624, 427, 236, 92], "600 K": [730, 532, 336, 160], "900 K": [786, 587, 390, 201]}}, "conductivity_over_relaxation_time_1e18_per_ohm_m_s": {"300 K": [0.01, 0.1, 1.0, 8.6], "600 K": [0.0086, 0.086, 0.85, 7.5], "900 K": [0.0071, 0.071, 0.7, 6.4]}, "conductivity_over_relaxation_time_by_axis_1e18_per_ohm_m_s": {"a": {"300 K": [0.0098, 0.098, 0.93, 6.2], "600 K": [0.0067, 0.067, 0.64, 4.9], "900 K": [0.0048, 0.048, 0.47, 4.0]}, "b": {"300 K": [0.0066, 0.066, 0.67, 6.6], "600 K": [0.0064, 0.064, 0.64, 6.1], "900 K": [0.0058, 0.058, 0.58, 5.5]}, "c": {"300 K": [0.015, 0.15, 1.4, 13], "600 K": [0.013, 0.13, 1.3, 12], "900 K": [0.011, 0.11, 1.1, 9.7]}}, "fermi_level_below_the_valence_band_top_eV": {"300 K": [-0.12, -0.06, 0.0, 0.12], "600 K": [-0.31, -0.19, -0.06, 0.09], "900 K": [-0.52, -0.34, -0.16, 0.04]}, "conductivity_mass_in_electron_masses": {"300 K": [2.7, 2.7, 2.8, 3.3], "600 K": [3.3, 3.3, 3.3, 3.7], "900 K": [4.0, 4.0, 4.0, 4.4]}, "seebeck_mass_in_electron_masses": {"300 K": [2.7, 2.7, 2.7, 3.0], "600 K": [3.0, 3.0, 3.0, 3.2], "900 K": [3.3, 3.3, 3.3, 3.4]}, "highest_power_factor_over_relaxation_time_1e10_W_per_m_K2_s": {"300 K": 6.7, "600 K": 18, "900 K": 28}, "doping_at_that_power_factor_per_cm3": {"300 K": 4e+20, "600 K": 1e+21, "900 K": 1e+21}, "seebeck_coefficient_at_that_power_factor_microvolt_per_K": {"300 K": 126, "600 K": 157, "900 K": 208}, "gap_of_these_bands_eV": 5.17}, "structure": {"cell": {"a": 5.082, "b": 4.487, "c": 7.329}, "sites": [["Se", "2a", 0, 0.1265, 0], ["Se", "2b", 0.5, 0.2542, 0.3788], ["O", "2a", 0, 0.2679, 0.205], ["O", "2b", 0.5, 0.3906, 0.9222], ["O", "4c", 0.2506, 0.1493, 0.5427]], "relaxed_in": "r²SCAN+rVV10", "starting_structure": "a calculated one from the Materials Project"}, "ground_state": {"method": "r²SCAN+rVV10", "program": "dft", "energy_above_hull_meV_per_atom": 0, "magnetic_order": "none"}, "notes_on_the_results": {"notes": ["The bands are r²SCAN's, corrected by a fit to HSE06's own levels at 54 k-points. Near the edges the fit misses a point that is left out of it by about 10 meV, on average.", "The bands have a gap of 5.17 eV, against a gap of 4.14 eV in r²SCAN with spin–orbit coupling.", "Within 0.3 eV of their top, the valence bands have maxima at the zone-boundary point k = (0.5, 0, 0) (one valley), at the zone-boundary point k = (0.5, 0, 0) (one valley, 0.26 eV lower) and at a point near k = (0.39, 0, 0.5) (2 valleys, with one spin, 0.29 eV lower). Here k is in the reciprocal axes of the conventional cell. Valleys with a barrier of under 15 meV between them count as one. Where the coupling parts the spins, a valley that is named for a point may lie beside it.", "The highest power factor is sought among the dopings of 10¹⁷ to 10²¹ per cm³ that give the coefficient the carriers' own sign, and leave the Fermi level within 0.5 eV of the gap. At 600 and 900 K it is still rising at one of those limits."], "on_the_method": {"known_error": "In our only tests with gaps over 1 eV in r²SCAN, on three oxides and TiCoSb, whose gaps reach 2.2 eV, it fell short of all 14 measured coefficients, typically by a third."}}, "run_times": {"this_property": ["r²SCAN single point, 2 runs (12 atoms): 5 s (72 k-points) and 14 s (240 k-points) on 4 vCPUs.", "r²SCAN single point with band energies, 2 runs (12 atoms, 72 k-points): 13 s (bands at 91 k-points) and 14 s (bands at 21 k-points) on 4 vCPUs.", "r²SCAN+SOC single point with band energies, 7 runs (12 atoms, 72 k-points): from 11 s (bands at 4 k-points) to 34 s (bands at 78 k-points) on 16 vCPUs (AMD EPYC), summing to 2.6 min.", "Gaussian-process model of a hybrid's correction to the bands, 4 runs: 2 to 3 s each on 4 vCPUs (AMD EPYC), summing to 11 s.", "HSE06+SOC single point with band energies, 3 runs (12 atoms, 24 k-points, light settings): from 2.0 min (bands at 13 k-points) to 2.5 min (bands at 18 k-points) on 16 vCPUs (AMD EPYC), summing to 6.7 min.", "BoltzTraP2, band interpolation and Boltzmann transport (12 atoms, 26 bands, 256 irreducible k-points): 11 s on 4 vCPUs (AMD EPYC).", "BoltzTraP2, band interpolation and search for valleys (12 atoms, 26 bands, 256 irreducible k-points): 4 s on 4 vCPUs (AMD EPYC).", "Together these used 2.5 vCPU-hours."]}}